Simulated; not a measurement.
{"formula": "K2MoO2(PO4)", "space_group": "Fmm2", "property": "relaxed structure and formation energy", "method": {"name": "r²SCAN+U (U = 2.7 eV on Mo)", "program": "dft", "known_error": "On oxides and halides with a U in our tests, it missed measured formation enthalpies by 0.03 eV per atom and volumes by 1% on average. Its competing phases and elements may have used any of our builds. Put on one zero, their energies agreed within 0.13 meV per atom in nine of ten, but about one magnetic run in fifty ended in another state."}, "notes": ["A learned potential took the relaxation's first steps, and DFT finished it. No distortion of lower symmetry was looked for, except any that an order of spins or orbitals brings, so the crystal may be unstable against one.", "The hull is built from a list of measured and predicted phases of these elements, in the same method. Most of those were relaxed by a learned potential and then loosely by DFT, which in a few left the potential's cell as it was.", "The energies of the metals with a U, and of O₂, F₂ and Cl₂, each have a shift that is fitted to measured formation enthalpies.", "A label such as O1 counts that element's sites, in the structure's order.", "The formation energy is relative to bcc K, Mo's fitted energy, black P (measured enthalpies usually start from red P or else from white P, which lies higher) and O₂'s fitted energy.", "Our list of phases has no other structure of this formula, so none was compared.", "Its gap is called direct or indirect in the zone of the magnetic cell, which is twice as large as the crystal's primitive cell and folds its bands.", "The gap in r²SCAN+U may be too narrow, but a U on Mo or W can also open a gap in a crystal that is really a metal.", "r²SCAN+U can choose the wrong magnetic order, or give one to a crystal that really has none.", "A U can give moments to a compound with one d electron that really has none, as it does the metal SrVO₃, and VO₂, whose ions really pair."], "caution": "Some of these results are doubtful; see the notes after them.", "values": {"formation_energy_eV_per_atom": -2.334, "energy_above_hull_meV_per_atom": 39, "band_gap_eV": 2.56, "gap_is_direct": false, "least_direct_gap_eV": 2.63, "density_g_per_cm3": 3.51, "volume_Å3_per_atom": 14.23, "magnetic_order": "antiferromagnetic", "kind_of_order_is_decided_in_this_method": true, "net_moment_μB_per_formula_unit": 0.0, "dimensions_of_bonding": 3, "is_polar": true, "nearest_neighbours_Å": {"P–O": 1.54, "Mo–O": 1.76, "K–O": 2.62}, "neighbours": {"K": "8 O at 2.62 to 3.08 Å [2 more O at 3.56 Å]", "Mo": "6 O (2 at 1.76, 2 at 2.10 and 2 at 2.27 Å, the nearest two 123° apart) [MoO₆ octahedron, uneven bonds, angles 64 to 123°]", "P": "4 O at 1.54 Å", "O1": "1 P at 1.54 Å, 1 Mo at 2.27 Å (P–O–Mo 97°) and 2 K at 2.62 Å", "O2": "1 Mo at 1.76 Å and 4 K (2 at 2.81 and 2 at 2.85 Å)", "O3": "1 P at 1.54 Å, 1 Mo at 2.10 Å (P–O–Mo 138°) and 2 K at 3.08 Å"}, "shortest_distances_of_other_pairs_Å": {"K–K": 3.33, "K–Mo": 3.53}, "lowest_mixture_of_other_formulas": [{"formula": "K3MoO3(PO4)", "space_group": "C2/m", "share_of_atoms": 0.72, "formation_energy_eV_per_atom": -2.367}, {"formula": "KMoP2O7", "space_group": "P2_1/c", "share_of_atoms": 0.22, "formation_energy_eV_per_atom": -2.481, "structure_is_from": "the Materials Project"}, {"formula": "MoO2", "space_group": "P4_2/mnm", "share_of_atoms": 0.06, "formation_energy_eV_per_atom": -2.052, "structure_is_from": "the Materials Project"}], "energy_above_that_mixture_meV_per_atom": 39}, "structure": {"cell": {"a": 6.663, "b": 11.862, "c": 7.2}, "sites": [["K", "8b", 0.25, 0.25, 0], ["Mo", "4a", 0, 0, 0.1294], ["P", "4a", 0, 0, 0.7286], ["O", "8c", 0, 0.1016, 0.8627], ["O", "8c", 0, 0.1307, 0.2457], ["O", "8d", 0.186, 0, 0.6021]], "relaxed_in": "r²SCAN+U (U = 2.7 eV on Mo)", "before_relaxation": {"source": "a calculated one from the Alexandria database", "space_group": "Fmm2", "cell": {"a": 6.751, "b": 12.064, "c": 7.404}, "sites": [["K", "8b", 0.25, 0.25, 0], ["Mo", "4a", 0, 0, 0.1367], ["P", "4a", 0, 0, 0.7416], ["O", "8c", 0, 0.1005, 0.8742], ["O", "8c", 0, 0.1315, 0.2515], ["O", "8d", 0.1844, 0, 0.6166]]}}, "notes_on_the_results": {"notes": ["The lowest orders that were compared lie within 1 meV per magnetic atom of each other, so in this method the crystal would order only below about 10 K, if at all, unless other pairs of spins couple more strongly.", "Through its 6 O, Mo shares an edge with 1 P, and corners with 2 P. Through its 4 O, P shares an edge with 1 Mo, and corners with 2 Mo. That count leaves out K.", "Occupations of the d shells' natural orbitals, out of 1 for each spin, with U = 2.7 eV on Mo: Mo, majority 0.98, 0.41 × 2, 0.37, 0.30 and minority 0.38, 0.37, 0.33, 0.29, 0.16.", "The electrons with a U may settle in several states, and this is the lowest that a search found in this cell."]}, "run_times": {"relaxation_and_ground_state": ["The learned potential PET-MAD, first guess at the structure, which DFT may not use (10 atoms): 18 s on 4 vCPUs (AMD EPYC).", "r²SCAN+U single point, 13 runs: from 7 s (10 atoms, 45 k-points, light settings) to 39 s (10 atoms, 288 k-points, spin-polarised) on 4 vCPUs (Intel Xeon), summing to 4.0 min.", "r²SCAN+U single point, 4 runs (spin-polarised): from 10 s (20 atoms, 32 k-points, light settings) to 25 s (20 atoms, 144 k-points) on 16 vCPUs (Intel Xeon), summing to 70 s.", "r²SCAN+U search for the lowest filling of the orbitals, 2 runs (3×3×3 k-mesh, spin-polarised, light settings): 27 s (10 atoms) and 47 s (20 atoms) on 4 vCPUs (Intel Xeon).", "r²SCAN+U relaxation (10 atoms, 75 k-points, spin-polarised, 7 steps): 30 s on 4 vCPUs (Intel Xeon).", "r²SCAN+U single point with band energies, 2 runs (20 atoms, 144 k-points, spin-polarised): 35 s (bands at 19 k-points) and 54 s (bands at 57 k-points) on 16 vCPUs (Intel Xeon).", "Together these used 67 vCPU-minutes."]}}